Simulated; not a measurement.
{"formula": "PbS", "space_group": "Fm-3m", "property": "barrier to an ion's migration", "of": {"ion": "Pb", "charge": 2, "mechanism": "interstitial", "path": "the easiest"}, "method": {"name": "r²SCAN+rVV10 in a supercell, on paths from nudged elastic bands in the learned potential PET-MAD", "program": "The DFT code, with UPET 0.3.1 and ASE 3.30 for the paths", "known_error": "For insulators' own interstitials we have compared only four barriers with measurements, and plain r²SCAN was 0.2 to 0.4 eV too low for F in three fluorites, and 0.06 for Ag in AgBr."}, "notes": ["The barrier is the least energy, above the lowest form of one isolated interstitial, at which the hops that were found join into an endless path. The energy to make the interstitial, its binding to other defects, and zero-point motion are left out.", "The potential's own values and the hops' lengths come from structures that the learned potential PET-MAD relaxed and DFT didn't. The potential was trained on r²SCAN, and has no notion of charge.", "Within one search, any second potential only recalculates the energies, with no atom moved, and its figures aren't given here.", "Fixed settings of the search for hops, unless a run says otherwise: BFGS relaxes the defect's forms to 0.015 eV/Å or for 150 steps, whichever comes first. A band starts with 5 to 9 images between its ends, and has springs of 1 eV/Å² and the improved tangent. FIRE moves it to 0.3 eV/Å or for 25 steps, and then, with its top image climbing and looser limits for the others, to 0.04 eV/Å or for 80 steps. A band that passes a resting place is split there. A top image that hasn't settled is then moved on its own, by BFGS. A hop is given up if its ends relax to other places, if over 0.12 eV/Å is left on its top image, or if an atom jumps over 2.2 Å between images. In a larger cell BFGS relaxes each form and saddle to 0.01 eV/Å or for 110 steps, with a saddle kept from moving along its band. Any band still running 120 minutes into the search is stopped, and so is any relaxation at 180 minutes.", "Fixed settings of DFT's correction of a hop: it takes up to 10 quasi-Newton steps, which start from the potential's force constants and move no atom over 0.2 Å. They end once the next is predicted to change the energy by under 0.02 eV, or 0.06 after the last that is allowed, and that change is added. A saddle whose first forces reach 0.15 eV/Å (rms) is also tested by a step off it.", "The values leave out spin–orbit coupling.", "The remaining notes are on the crystal's structure and ground state.", "The ground state's two gaps alone don't show whether spin–orbit coupling has inverted the bands.", "Without spin–orbit coupling, the gap in r²SCAN+rVV10 of a compound of Pb, Bi or Po can be far wider than the real one, as it is in PbTe and Bi₂Te₃.", "With spin–orbit coupling a gap in r²SCAN+rVV10 is usually too narrow, unless the bands are inverted, so it needn't be nearer the real one than the gap without."], "caution": "Some of these results are doubtful; see the notes after them.", "values": {"barrier_eV": 0.84, "path_crosses_the_crystal": "in all three directions", "hops_calculated_in_DFT": [{"between": "form B and form A", "atoms_move_by_Å": [1.47, 1.07], "saddle_above_the_lowest_form_eV": 0.84}], "energy_above_the_lowest_form_eV": {"form B": 0.0, "form A": 0.84}, "neighbours_of_the_ion_that_moves_farthest": {"at_the_limiting_saddle": "3 S at 2.70 Å and 4 Pb at 2.92 to 3.33 Å", "nearest_other_atom_there": "S at 3.59 Å", "nearest_S_there_had_they_not_moved": "2.44 Å", "nearest_S_when_it_is_on_its_lattice_site": "6 at 2.97 Å"}, "by_the_learned_potential_alone": {"barrier_without_size_correction_eV": null, "energies_along_the_limiting_hop_without_size_correction_eV": [0.06, 0.07, 0.09, 0.11, 0.1, 0.05, 0.0], "limiting_hop_bows_by_Å": 0.0}}, "structure": {"cell": {"a": 5.941}, "sites": [["Pb", "4a", 0, 0, 0], ["S", "4b", 0.5, 0.5, 0.5]], "relaxed_in": "r²SCAN+rVV10", "starting_structure": "a measured one from the Crystallography Open Database"}, "ground_state": {"method": "r²SCAN+rVV10", "program": "dft", "energy_above_hull_meV_per_atom": 0, "magnetic_order": "none"}, "notes_on_the_results": {"notes": ["The supercell has 54 atoms and repeats every 12.6 Å, with the crystal's lattice held. The interstitial is made by adding Pb²⁺, against a uniform background charge, so no polaron goes with it.", "As the potential relaxes it in this supercell, without DFT, the interstitial can rest in several forms. Form A is a pair of Pb atoms 2.95 Å apart, in place of one on a site of Pb. Form B, which is 0.07 eV higher, is at (0.25, 0.25, 0.25), with 4 S at 2.84 to 2.88 Å and 4 Pb at 3.06 Å.", "The barrier isn't corrected for the strain between the defect and its periodic copies, which is often worth 0.1 eV. The potential's correction, from a cell of 324 atoms (21.8 Å), wasn't applied, since the potential is too far from r²SCAN+rVV10 here.", "On the potential's interstitial and saddle, r²SCAN+rVV10 found forces of 0.14 eV/Å (rms). Relaxing them in r²SCAN+rVV10 moved atoms by up to 0.66 Å. That took 1 step for the interstitial and 8 steps for the saddle.", "The potential's own barrier has no value, since the interstitial's forms shift against each other by 0.30 eV between supercells of 54 and 324 atoms. Taken as they stand, its energies give 0.11 eV in this supercell.", "The search follows a limited number of forms and hops, and can miss a lower path. Of 2 candidate hops, 1 was followed to a saddle."]}, "run_times": {"this_property": ["The learned potential PET-MAD, relaxations and nudged elastic bands for an interstitial's hops (55 atoms, at least 1 path, minima and saddles relaxed again with 325 atoms): 71 s on 16 vCPUs (AMD EPYC).", "The learned potential PET-MAD, finite-difference Hessian to precondition DFT's steps, 3 runs (55 atoms): 32 to 46 s each on 4 vCPUs, summing to 2.0 min.", "r²SCAN+rVV10 single point, 14 runs (55 atoms, 4 k-points, charged cell): 94 s to 3.7 min each on 4 vCPUs, summing to 39 min.", "r²SCAN+rVV10 single point (55 atoms, 4 k-points, charged cell): 58 s on 16 vCPUs (Intel Xeon).", "Together these used 3.3 vCPU-hours."]}}